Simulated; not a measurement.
{"defect": "interstitial O", "place": "3.8 Å into the amorphous Al₂O₃ from interface 1, the Ga face, (0001), of Al₀.₂₅Ga₀.₇₅N under Al₂O₃", "stack": "Al₂O₃ on Al₀.₂₅Ga₀.₇₅N(0001)", "series": ["interstitial O in a stack of Al₂O₃ on Al₀.₂₅Ga₀.₇₅N(0001), by its depth at interface 1, the Ga face, (0001), of Al₀.₂₅Ga₀.₇₅N under Al₂O₃", "interstitial O beside site 207 in a stack of Al₂O₃ on GaN(0001), and in stacks of the same bonding, by the channel's share of Al"], "model": "The clean cell has 285 atoms and is 11.5 × 11.5 Å in the plane. It repeats 13 Å of Al₀.₂₅Ga₀.₇₅N and 11 Å of amorphous Al₂O₃, with no vacuum. The cell is a periodic stack of 13 Å of Al₀.₂₅Ga₀.₇₅N(0001), at GaN's r²SCAN lattice in the plane, and 11 Å of amorphous Al₂O₃, of about 3.2 g/cm³. The alloy's Al atoms lie at random, while its band edges are those of an ordered crystal. The channel's two faces have 12 N–Al, 10 Ga–O, 4 Al–O, 3 N–H and 1 Ga–H bonds. The film has just enough oxygen to close every shell. The learned potentials NEP89 and PET-MAD melted the film and cooled it over about 110 ps, with restraints that kept the faces' chosen bonds, the layers and a small dipole, and hindered its crystallising. It was chosen from several such quenches for a clean gap and a weak field in the channel, in r²SCAN, as Al₂O₃ on GaN(0001), whose elements were then changed. r²SCAN made and undid 24 defects in it, to let it settle, and relaxed its atoms and its period. A real interface has many local structures, and this is only one model. The disorder of so small a cell leaves a built-in field of about 0.6 V/nm in the film, in HSE06, which shifts its levels with depth. The Al₂O₃ has partly ordered, following the crystal, with its O in five planes, so it is no true glass, though its band edges are taken as the glass's.", "method": "Plane-wave PAW DFT in our DFT code, with waves that fade out about a cutoff of 510 eV and end at 561, the one k-point (¼, ¼, ¼) and 0.01 eV of Gaussian smearing. The meta-GGA r²SCAN and the screened hybrid HSE06 each relaxed all the atoms, at a fixed lattice. The learned potential PET-MAD, which knows no charge, relaxed 122 starts near this site and proposed 32 forms. Rough neutral single points, and then the relaxed states' orbitals, suggested which charges could be stable with the Fermi level between about -0.5 and 4.9 eV on HSE06's scale below. No charge past ±4 was tried, nor past ±2 in a cell that differs from the clean one only by an O atom or an added H. r²SCAN relaxed the likeliest forms, and some that were built by rule, with the charge 0, −1 or −2. In each charge that it held, it also relaxed any new form among the lowest two that another learned potential found from those forms and 32 or more distortions. That search had two rounds, whose starts and forms are counted together, repeats included. The second had more and other distortions, and handed up to twice as many forms to r²SCAN. HSE06 relaxed the lowest of them and further starts, with the charge 0, −1 or −2. Each charge's lowest state was then solved again, in every functional, with a free spin and a search for lower electronic states. A charge counts only if it stays at the defect. Its periodic images are removed by this study's own solution of Komsa and Pasquarello's model, with a Gaussian charge and a fitted dipole between layers of calculated permittivity, lined up at the far atoms. As a check, HSE06 relaxed each state again in a cell of twice the area, without that search. A layer's band edges are calculated apart, in the same functional on a k-mesh, and lined up by the potential at its inner atoms. They are the bulk material's, and lack a thin layer's confinement, though a monolayer's are those of the lone sheet. A crystal's have r²SCAN's shift from spin–orbit coupling, which nothing else has, and a glass's lie in the tails of its bands. No energy has vibrations or temperature.", "known_errors": "Against 10 measured levels of dangling bonds at Si and SiC under SiO₂, HSE06 was 0.58 eV off on average (28% of the gap). That failed our check, as it did no better between like cases than predicting no change. On Si its +1/0 levels were on average 0.31 eV too low (28%), and its 0/−1 levels 0.13 eV too high (12%). On SiC those of a C adatom over a second-layer C, which may not be the measured centre, were 2.01 eV too high (62%). On the hollow site, which was tried afterwards, its +1/0 level was 0.43 eV too low (13%), and its 0/−1 level 0.92 eV too high (28%). Against 46 measured levels of main-group defects in bulk crystals, placed in the middle of such stacks' channels, HSE06 gave a value for 43, and was 0.13 eV off on average (7% of the gap). That missed our marks, but beat predicting no change between like cases. Against 24 measured levels of transition metals placed likewise, HSE06 was 0.18 eV off on average (13% of the gap). That passed our check. Against 9 measured levels in insulators, which are less surely assigned, HSE06 gave a value for 7, and was 0.54 eV off on average (8% of the insulator's calculated gap), mostly too low. That missed our marks, but beat predicting no change between like cases. Against 36 measured valence offsets at insulators, HSE06 was 0.73 eV off on average (36% of their size), mostly too low. That missed our marks, but beat predicting no change between like cases. HSE06's isotropic hyperfine couplings were a median of 22% from 9 measured ones. That missed our marks, but beat predicting no change between like cases. This stack's HSE06 barrier for holes from Al₀.₂₅Ga₀.₇₅N into amorphous Al₂O₃, at its (0001) face, is 0.77 eV (77%) under the median of 2 laboratories' measurements. This stack's HSE06 barrier for electrons from Al₀.₂₅Ga₀.₇₅N into amorphous Al₂O₃, at its (0001) face, is 0.64 eV (30%) under one laboratory's measurement. A 4×4 k-mesh moved r²SCAN's formation energies of seven defects by up to 0.03 eV (about 1%) in a stack on Si that is 12 Å wide, and a Si vacancy's by 0.18 eV (about 5%) in one of 11 Å. The search for forms had one round unless the method says two, and it can miss a lower one, above all in a glass. After one round, a harder search put some charge over 0.1 eV lower in r²SCAN in 18 of 70 random defects, by 0.55 eV on average (19% of those formation energies) and up to 1.3. After two, a third round did so in 8 of 50 others, by 0.47 eV on average (23% of those formation energies) and up to 1.0. A state with fewer than two unpaired electrons had our DFT code's light search for lower electronic states, and its standard one lowered none of 180 such states. In 139 defects, VASP's r²SCAN levels on the same structures differed by 0.02 eV on average (0.8% of the first layer's HSE06 gap).", "notes": ["The defect may have further levels in its own layer's wider gap, since a charge whose orbital lies in the bands of Al₀.₂₅Ga₀.₇₅N can't be kept on it here."], "conventions": "Edges, levels and orbitals count from each functional's own valence edge of Al₀.₂₅Ga₀.₇₅N, where that layer comes nearest to the defect. A formation energy has the Fermi level there, and exchanges atoms with O₂ molecules. Atoms keep their numbers in the clean stack. The near atoms' places count from the defect's centre, with z across the layers. Each is at its periodic image nearest that, so a bond may cross the cell's edge. An IAO charge is an atom's charge in our DFT code's intrinsic atomic orbitals. A distortion includes any shift of whole layers against each other, which so small a cell can exaggerate.", "band_edges_eV": {"HSE06": {"Al₀.₂₅Ga₀.₇₅N": {"valence": 0.0, "conduction": 3.71}, "amorphous Al₂O₃": {"valence": -0.53, "conduction": 4.91}}, "HISS": {"Al₀.₂₅Ga₀.₇₅N": {"valence": 0.0, "conduction": 4.6}, "amorphous Al₂O₃": {"valence": -0.74, "conduction": 5.77}}, "TASK": {"Al₀.₂₅Ga₀.₇₅N": {"valence": 0.0, "conduction": 3.67}, "amorphous Al₂O₃": {"valence": -0.38, "conduction": 5.74}}, "r²SCAN": {"Al₀.₂₅Ga₀.₇₅N": {"valence": 0.0, "conduction": 2.89}, "amorphous Al₂O₃": {"valence": -0.26, "conduction": 4.11}}, "G₀W₀ from HSE06, in the bulk crystal, on HSE06's scale, with no like correction to the defect's levels": {"known_error": "G₀W₀'s edges aren't shown to be better than the hybrids'. It has no vertex terms or vibrations, its gap of Si is 1.41 eV, or 26% over the 1.12 measured at room temperature, and a start from r²SCAN made seven crystals' gaps 6 to 15% narrower.", "Al₀.₂₅Ga₀.₇₅N": {"valence": -0.83, "conduction": 3.65}}}, "lowest held charges as the Fermi level rises through the gap of Al₀.₂₅Ga₀.₇₅N": {"HSE06": ["0", "−2"], "HISS": ["0", "−2"], "TASK": ["0", "−1", "−2"], "r²SCAN": ["0", "−1", "−2"]}, "charge_transition_levels": [{"charges": "0/−1", "eV": {"HSE06": 1.74, "HISS": 2.23, "TASK": 0.85, "r²SCAN": 0.9}, "against Al₀.₂₅Ga₀.₇₅N": {"in the gap": ["HSE06", "HISS", "TASK", "r²SCAN"]}, "in_HSE06": {"both_charges_can_be_the_lowest": false, "mass_weighted_distortion_angstrom_root_u": 3.5, "note": "The two charges differ in their bonds, so the distortion and any relaxation energy include that rebonding, which may have a barrier.", "from the edges of Al₀.₂₅Ga₀.₇₅N, eV": {"over_valence": 1.74, "under_conduction": 1.98}, "from the edges of amorphous Al₂O₃, eV": {"over_valence": 2.27, "under_conduction": 3.17}, "eV in a cell of twice the area": 1.73}}, {"charges": "0/−2", "eV": {"HSE06": 1.57, "HISS": 1.93, "TASK": 0.85, "r²SCAN": 0.94}, "against Al₀.₂₅Ga₀.₇₅N": {"in the gap": ["HSE06", "HISS", "TASK", "r²SCAN"]}, "in_HSE06": {"both_charges_can_be_the_lowest": true, "mass_weighted_distortion_angstrom_root_u": 7.3, "note": "The two charges differ in their bonds, so the distortion and any relaxation energy include that rebonding, which may have a barrier.", "from the edges of Al₀.₂₅Ga₀.₇₅N, eV": {"over_valence": 1.57, "under_conduction": 2.15}, "from the edges of amorphous Al₂O₃, eV": {"over_valence": 2.1, "under_conduction": 3.34}, "eV in a cell of twice the area": 1.61}}, {"charges": "−1/−2", "eV": {"HSE06": 1.4, "HISS": 1.62, "TASK": 0.85, "r²SCAN": 0.97}, "against Al₀.₂₅Ga₀.₇₅N": {"in the gap": ["HSE06", "HISS", "TASK", "r²SCAN"]}, "in_HSE06": {"both_charges_can_be_the_lowest": false, "mass_weighted_distortion_angstrom_root_u": 5.5, "note": "The two charges differ in their bonds, so the distortion and any relaxation energy include that rebonding, which may have a barrier.", "from the edges of Al₀.₂₅Ga₀.₇₅N, eV": {"over_valence": 1.4, "under_conduction": 2.31}, "from the edges of amorphous Al₂O₃, eV": {"over_valence": 1.93, "under_conduction": 3.51}, "at the fixed atoms of charge −1": {"vertical_level_eV": 3.78, "relaxation_energy_eV": 2.38}, "eV in a cell of twice the area": 1.5}}], "U = E(q+1) + E(q−1) − 2E(q), in eV, by q": {"−1": {"HSE06": -0.33, "HISS": -0.61, "TASK": 0.0, "r²SCAN": 0.07}}, "charge_states": [{"charge": "0", "formation_energy_eV": {"HSE06": 0.51, "HISS": 0.44, "r²SCAN": 0.41}, "in_HSE06": {"net_spin_moment_mu_B": 0, "atoms": [{"atom": "O286", "bonds_angstrom": {"O217": 1.456, "Al178": 1.978, "Al276": 2.004}, "bond_angles_degrees": [103.7, 109.4, 133.2], "iao_charge": -0.43}], "new_bonds_angstrom": {"Al178–O286": 1.98, "O217–O286": 1.46, "Al276–O286": 2.0}, "largest_move_of_a_host_atom_angstrom": {"within 5 Å": 0.29, "beyond": 0.08}, "included_correction_for_periodic_images_eV": 0.0, "near_atoms_angstrom": {"O286": [0.0, 0.0, 0.0], "O217": [0.39, -1.1, 0.88], "Al178": [0.44, 1.72, 0.87], "Al276": [0.31, -0.73, -1.84], "Al174": [2.13, -0.83, 0.53], "O234": [-0.91, -1.93, -1.24], "O207": [2.13, 0.87, 0.98], "O170": [-1.24, 1.62, 1.53], "O206": [2.01, -1.1, -1.19], "O197": [0.24, 2.48, -0.7], "Al262": [-2.36, 0.29, 1.08], "O267": [-2.5, 0.38, -0.82], "Al209": [-0.7, -2.56, 0.46], "O233": [-2.13, -1.48, 1.04], "O154": [-0.29, 0.72, -2.74], "Al275": [-1.38, 2.07, -1.89], "Al189": [-2.68, -1.49, -1.02]}}, "change of HSE06's formation energy in a cell of twice the area, eV": -0.01, "higher_forms_without_the_electronic_search": {"r²SCAN": [{"eV_higher": 0.36, "net_spin_moment_mu_B": 0, "new_bonds_angstrom": {"Al178–O286": 1.88, "O197–O286": 1.5, "Al275–O286": 1.94}, "broken_bonds_angstrom": {"O197–Al275": 2.93}}, {"eV_higher": 1.11, "net_spin_moment_mu_B": 0, "new_bonds_angstrom": {"Al174–O286": 1.95, "O206–O286": 1.52, "Al276–O286": 1.78}, "broken_bonds_angstrom": {"O206–Al276": 2.57}}, {"eV_higher": 1.16, "net_spin_moment_mu_B": 0, "new_bonds_angstrom": {"Al178–O217": 2.03, "Al178–O286": 1.83, "O197–O286": 1.46, "Al276–O286": 2.08}, "broken_bonds_angstrom": {"Al178–O197": 2.5}}, {"eV_higher": 1.65, "net_spin_moment_mu_B": 0, "new_bonds_angstrom": {"Al178–O286": 1.78, "O207–O286": 1.51, "Al218–O286": 2.08}, "broken_bonds_angstrom": {"Al173–O263": 2.54, "Al178–O207": 2.75}}, {"eV_higher": 1.75, "net_spin_moment_mu_B": 0, "new_bonds_angstrom": {"Al178–O286": 1.87, "O207–Al273": 2.03, "O207–O286": 1.49, "Al218–O286": 1.84}, "broken_bonds_angstrom": {"Al178–O207": 2.65, "O207–Al218": 2.47}}, {"eV_higher": 2.29, "net_spin_moment_mu_B": 0, "new_bonds_angstrom": {"Al174–O286": 1.77, "O207–O286": 1.47, "Al218–O286": 1.88}, "broken_bonds_angstrom": {"Al174–O207": 2.65}}]}}, {"charge": "−1", "formation_energy_eV": {"HSE06": 2.24, "HISS": 2.67, "r²SCAN": 1.32}, "in_HSE06": {"net_spin_moment_mu_B": 1, "atoms": [{"atom": "O286", "bonds_angstrom": {"Al276": 1.845, "Al178": 1.85, "Al174": 2.079}, "bond_angles_degrees": [91.3, 94.1, 144.6], "iao_charge": -0.71}, {"atom": "O217", "bonds_angstrom": {"Al174": 1.742, "Al209": 1.755}, "bond_angles_degrees": [122.0], "iao_charge": -0.69, "iao_charge_in_the_clean_stack": -0.96}], "new_bonds_angstrom": {"Al174–O286": 2.08, "Al178–O286": 1.85, "Al276–O286": 1.84}, "largest_move_of_a_host_atom_angstrom": {"within 5 Å": 0.42, "beyond": 0.09}, "hirshfeld_spins": {"O217": 0.48, "O286": 0.42}, "hyperfine_couplings_MHz": [{"atom": "O286", "isotope": "O-17", "isotropic": -89.0, "principal_values": [-242.8, -12.6, -11.8]}, {"atom": "O217", "isotope": "O-17", "isotropic": -59.7, "principal_values": [-233.4, 26.2, 28.0]}, {"atom": "O197", "isotope": "O-17", "isotropic": -12.1, "principal_values": [-22.0, -7.2, -7.1]}, {"atom": "Al209", "isotope": "Al-27", "isotropic": -17.1, "principal_values": [-18.6, -17.2, -15.4]}], "localised_orbitals": [{"eV": 3.08, "spin": "down", "filling": 0.0, "share_on_the_near_atoms": 0.94, "largest_shares": {"O217": 0.46, "O286": 0.39}}], "included_correction_for_periodic_images_eV": 0.11, "near_atoms_angstrom": {"O286": [0.12, 0.14, -0.14], "Al276": [0.3, -0.68, -1.78], "Al178": [0.44, 1.69, 0.82], "O217": [0.33, -1.38, 1.31], "Al174": [1.82, -0.83, 0.59], "O234": [-0.9, -1.94, -1.19], "O207": [2.12, 0.86, 1.07], "O170": [-1.24, 1.61, 1.51], "O206": [2.0, -1.18, -1.13], "Al262": [-2.34, 0.27, 1.09], "O267": [-2.5, 0.36, -0.81], "O197": [0.26, 2.57, -0.7], "Al209": [-0.7, -2.57, 0.52], "O233": [-2.2, -1.51, 1.03], "O154": [-0.28, 0.75, -2.76], "Al275": [-1.33, 2.09, -1.89], "Al189": [-2.68, -1.51, -0.99]}}, "change of HSE06's formation energy in a cell of twice the area, eV": -0.02, "higher_forms_without_the_electronic_search": {"HSE06": [{"eV_higher": 0.18, "net_spin_moment_mu_B": 1, "new_bonds_angstrom": {"Al178–O286": 1.86, "Al275–O286": 1.98, "Al276–O286": 1.98}, "broken_bonds_angstrom": {"O197–Al275": 3.06}}], "r²SCAN": [{"eV_higher": 0.12, "net_spin_moment_mu_B": 1, "new_bonds_angstrom": {"Al178–O286": 1.87, "Al275–O286": 1.99, "Al276–O286": 1.97}, "broken_bonds_angstrom": {"O197–Al275": 3.09}}, {"eV_higher": 0.91, "net_spin_moment_mu_B": 1, "new_bonds_angstrom": {"Al174–O286": 1.78, "O180–Al199": 2.13, "O206–Al283": 1.83, "Al214–O286": 1.93, "Al276–O286": 1.75}, "broken_bonds_angstrom": {"Al174–O206": 2.53, "O206–Al276": 3.34}}]}}, {"charge": "−2", "formation_energy_eV": {"HSE06": 3.64, "HISS": 4.29, "r²SCAN": 2.28}, "in_HSE06": {"net_spin_moment_mu_B": 0, "atoms": [{"atom": "O286", "bonds_angstrom": {"Al276": 1.793, "Al178": 1.801, "Al174": 1.867}, "bond_angles_degrees": [93.5, 97.3, 145.0], "iao_charge": -0.94}, {"atom": "Al224", "bonds_angstrom": {"O172": 1.819, "O205": 1.829, "O169": 1.842, "O217": 1.897, "O235": 2.113}, "iao_charge": 1.32, "iao_charge_in_the_clean_stack": 1.32}, {"atom": "O245", "bonds_angstrom": {"Al280": 1.69, "Al223": 1.704}, "bond_angles_degrees": [134.3], "iao_charge": -0.94, "iao_charge_in_the_clean_stack": -0.89}], "new_bonds_angstrom": {"Al174–O286": 1.87, "Al178–O286": 1.8, "O217–Al224": 1.9, "Al276–O286": 1.79}, "broken_bonds_angstrom": {"Al224–O245": 2.86}, "largest_move_of_a_host_atom_angstrom": {"within 5 Å": 0.9, "beyond": 0.28}, "localised_orbitals": [{"eV": 0.17, "spin": "both", "filling": 1.0, "share_on_the_near_atoms": 0.74, "largest_shares": {"O286": 0.33, "O217": 0.22, "O197": 0.1, "O169": 0.08}}], "included_correction_for_periodic_images_eV": 0.37, "near_atoms_angstrom": {"O286": [0.21, 0.12, -0.19], "Al178": [0.44, 1.65, 0.73], "Al276": [0.29, -0.65, -1.8], "Al174": [1.73, -0.77, 0.44], "O217": [0.66, -1.67, 1.57], "O234": [-0.84, -1.97, -1.12], "O170": [-1.21, 1.59, 1.51], "O207": [2.13, 0.88, 1.06], "Al262": [-2.33, 0.26, 1.12], "O267": [-2.48, 0.34, -0.78], "O206": [2.01, -1.17, -1.26], "Al209": [-0.53, -2.52, 0.63], "O197": [0.25, 2.62, -0.73], "O233": [-2.06, -1.51, 1.06], "O154": [-0.27, 0.78, -2.79], "Al275": [-1.29, 2.13, -1.9], "Al189": [-2.61, -1.53, -0.92], "O169": [2.97, -1.92, 1.23], "O205": [1.12, -0.54, 3.66], "Al224": [2.07, -1.87, 2.83], "O172": [1.63, -3.55, 3.37], "O235": [4.0, -1.31, 3.47], "O245": [2.44, -2.13, 5.65], "Al223": [1.72, -3.63, 6.02], "Al280": [3.9, -1.38, 6.07]}}, "change of HSE06's formation energy in a cell of twice the area, eV": 0.08, "higher_forms_without_the_electronic_search": {"r²SCAN": [{"eV_higher": 0.05, "net_spin_moment_mu_B": 0, "new_bonds_angstrom": {"Al174–O286": 1.89, "Al178–O286": 1.78, "Al194–O281": 1.93, "O206–Al283": 1.92, "Al276–O286": 1.7}, "broken_bonds_angstrom": {"Al178–O281": 3.29, "O206–Al276": 3.27}}, {"eV_higher": 0.21, "net_spin_moment_mu_B": 0, "new_bonds_angstrom": {"Al174–O286": 1.93, "Al178–O286": 1.79, "Al276–O286": 1.78}}, {"eV_higher": 0.55, "net_spin_moment_mu_B": 0, "new_bonds_angstrom": {"Al178–O286": 1.81, "Al275–O286": 2.0, "Al276–O286": 1.79}, "broken_bonds_angstrom": {"O267–Al275": 2.57}}, {"eV_higher": 0.7, "net_spin_moment_mu_B": 0, "new_bonds_angstrom": {"O172–Al223": 2.22, "Al174–O286": 1.88, "O180–Al199": 2.11, "O206–Al283": 1.75, "Al214–O286": 1.91, "Al276–O286": 1.7}, "broken_bonds_angstrom": {"O206–Al276": 3.43}}]}}], "to_add_to_HSE06's_formation_energies_eV": {"with O from amorphous Al₂O₃ that is in equilibrium with the element Al": 5.0}, "agreement_of_the_functionals": {"formation_energies_of_one_sign": "3 of 3"}, "run_times": ["r²SCAN relaxation in our DFT code, 9 runs (285 to 286 atoms): 55 to 758 s each on 16 vCPUs (AMD EPYC, Intel Xeon, Intel Xeon 6975P-C).", "search of the defect's forms with the learned potential PET-MAD, 2 runs (286 atoms): 668 to 1,403 s each on 16 vCPUs (AMD EPYC, Intel Xeon).", "r²SCAN single point with a search for lower states in our DFT code (285 atoms): 111 s on 16 vCPUs (AMD EPYC).", "r²SCAN rough single points on the proposed forms in our DFT code, 8 runs (286 atoms): 93 to 215 s each on 16 vCPUs (AMD EPYC, AMD EPYC 9755, Intel Xeon 6975P-C).", "r²SCAN relaxation in our DFT code, 15 runs (285 to 286 atoms): 11 to 25 s each on one H100.", "relaxations with a learned potential, and not DFT, 6 runs (286 atoms): 5 to 19 s each on one shared H100.", "r²SCAN single point with a search for lower states in our DFT code, 3 runs (286 atoms): 12 to 15 s each on one H100.", "HSE06 relaxation in our DFT code (285 atoms): 322 s on 16 vCPUs (AMD EPYC).", "HSE06 single point with a search for lower states in our DFT code (285 atoms): 36 s on one H200.", "HSE06 relaxation in our DFT code, 8 runs (286 to 571 atoms): 16 to 81 s each on one H100.", "HSE06 single point with a search for lower states in our DFT code, 5 runs (286 atoms): 36 to 155 s each on one H100.", "HISS single point with a search for lower states in our DFT code, 3 runs (286 atoms): 51 to 58 s each on one H100.", "HISS single point with a search for lower states in our DFT code (285 atoms): 59 s on one H200.", "TASK single point with a search for lower states in our DFT code, 3 runs (286 atoms): 12 to 15 s each on one H100.", "TASK single point with a search for lower states in our DFT code (285 atoms): 141 s on 16 vCPUs (AMD EPYC).", "HSE06 relaxation in our DFT code (570 atoms): 31 s on one H200."]}